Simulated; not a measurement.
{"formula": "KSmGeSe4", "space_group": "P2_1", "property": "electronic permittivity and Born charges", "method": {"name": "HSE06 perturbation theory, with the ions held, on the structure from r²SCAN+rVV10", "program": "our DFT code", "known_error": "In our tests of HSE06 on 19 crystals without moments, the electronic permittivity was typically 2% from the measured one, and at worst 35% too low, but no tested crystal had 4f in the core."}, "notes": ["The indices and the reflectance, at normal incidence, hold well below the gap and above the vibrations, and the polarisability is by Clausius and Mossotti's relation. A single permittivity is a mean over directions, and the single index and the reflectance follow from the mean electronic permittivity. The principal indices are listed lowest first, and the birefringence is their spread.", "Tensors have x along a and y in the plane of a and b, and a Born tensor is that of the atom at its site's listed position, with a row for each direction of the field. An element's sites are numbered in the structure's order.", "The structure's stability wasn't tested in HSE06.", "The remaining notes are on the crystal's structure and ground state.", "Sm is calculated as trivalent, with its 4f electrons held in the core, so their moment and levels are left out. Its PAW file is pslibrary's, regenerated with an added f projector that was set by agreement with VASP.", "Sm's empty 4f level may really lie below the conduction band, and narrow the gap.", "The gap in r²SCAN+rVV10 is usually too narrow, unless a real 4f level lies inside it."], "caution": "Some of these results are doubtful; see the notes after them.", "values": {"electronic_permittivity": 5.24, "refractive_index": 2.29, "principal_refractive_indices": [2.075, 2.369, 2.408], "birefringence": 0.333, "reflectance_below_the_gap": 0.154, "electronic_polarisability_Å3_per_formula_unit": 27.9, "electronic_permittivity_tensor": [[5.79, 0, -0.06], [0, 5.61, 0], [-0.06, 0, 4.31]], "born_charges_e": [{"site": "K", "mean": 1.4, "tensor": [[1.2, 0.02, 0], [-0.02, 1.2, -0.01], [-0.1, -0.04, 1.82]]}, {"site": "Sm", "mean": 3.39, "tensor": [[4.49, 0.05, -0.25], [-0.04, 3.55, -0.12], [0.12, 0.19, 2.13]]}, {"site": "Ge", "mean": 2.17, "tensor": [[2.73, 0.01, -0.03], [-0.05, 2.34, 0.4], [-0.32, 0.01, 1.42]]}, {"site": "Se1", "mean": -1.79, "tensor": [[-2.24, 0.46, -0.16], [0.42, -1.78, -0.36], [-0.13, -0.15, -1.34]]}, {"site": "Se2", "mean": -1.74, "tensor": [[-2.36, 0.11, 0.17], [0.12, -1.09, 0.08], [0.29, 0.15, -1.75]]}, {"site": "Se3", "mean": -1.71, "tensor": [[-1.88, 0.13, 0.05], [-0.05, -2.09, 0.16], [0.06, 0.07, -1.15]]}, {"site": "Se4", "mean": -1.73, "tensor": [[-1.93, 0.1, 0.22], [-0.07, -2.13, 0.28], [0.08, 0.2, -1.13]]}]}, "structure": {"cell": {"a": 6.784, "b": 6.999, "c": 8.839, "beta": 107.94}, "sites": [["K", "2a", 0.249, 0, 0.4393], ["Sm", "2a", 0.2693, 0.0051, 0.9466], ["Ge", "2a", 0.2804, 0.472, 0.1801], ["Se", "2a", 0.0696, 0.4095, 0.9189], ["Se", "2a", 0.08, 0.4677, 0.3505], ["Se", "2a", 0.4651, 0.7302, 0.7702], ["Se", "2a", 0.4897, 0.7469, 0.2144]], "relaxed_in": "r²SCAN+rVV10", "starting_structure": "a measured one from the Crystallography Open Database"}, "ground_state": {"method": "r²SCAN+rVV10", "program": "our DFT code", "energy_above_hull_meV_per_atom": 0, "magnetic_order_without_4f_moments": "none"}, "notes_on_the_results": {"notes": ["The field's k-mesh was a little too coarse. So HSE06's response is corrected by two thirds of the change that r²SCAN shows from that mesh to a converged one, since HSE06's electronic permittivity changed by about that share in our tests. Uncorrected, the mean electronic permittivity is 5.16."]}, "run_times": {"this_property": ["Our DFT code, HSE06 single point (14 atoms, 18 k-points): 98 s on 16 vCPUs (Intel Xeon).", "Our DFT code, HSE06 DFPT permittivity and Born charges with their ground state (14 atoms, 18 k-points): 14 min on 32 vCPUs (Intel Xeon).", "Our DFT code, r²SCAN DFPT permittivity and Born charges with their ground state, 2 runs (14 atoms): 2.4 min (18 k-points) and 11 min (40 k-points, 192-point k-mesh for the field's response in a reduced basis) on 16 vCPUs (Intel Xeon).", "Together these used 12 vCPU-hours."]}}